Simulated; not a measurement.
{"formula": "Sr8ZnIn2", "space_group": "C2/m", "property": "magnetic ground state among collinear orders", "method": {"name": "r²SCAN", "program": "dft", "known_error": "On metals with no moment on V to Ni or in an f shell in our tests, it told rightly whether a magnet has a net moment or is an antiferromagnet in 4 of 7, gave moments to 7 of 18 that have no magnetic order, and made weak magnets' moments several times too large. Its competing phases and elements may have used one too. Put on one zero, their energies agreed within 0.13 meV per atom in nine of ten, but about one magnetic run in fifty ended in another state."}, "notes": ["The moments are spins alone, and a site's is that within a sphere whose radius is about 0.4 of its atom's shortest bond.", "r²SCAN can give a metal moments that are too large, or that the real one lacks, and can choose the wrong order."], "caution": "Some of these results are doubtful; see the notes after them.", "structure": {"cell": {"a": 20.481, "b": 5.778, "c": 8.008, "beta": 108.94}, "sites": [["Sr", "4i", 0.0968, 0, 0.4385], ["Sr", "4i", 0.1632, 0, 0.9574], ["Sr", "4i", 0.2941, 0, 0.6953], ["Sr", "4i", 0.4717, 0, 0.2087], ["Zn", "2a", 0, 0, 0], ["In", "4i", 0.3185, 0, 0.2974]], "relaxed_in": "r²SCAN", "starting_structure": "a calculated one from the Alexandria database"}, "values": {"magnetic_order": "antiferromagnetic", "kind_of_order_is_decided_in_this_method": false, "net_moment_μB_per_formula_unit": 0.0, "site_moments_μB": {"Zn": [0.19, -0.19], "In": [0.04, -0.04]}, "list_of_orders": [{"order": "the ground state's order (spins opposed in all of the Zn–Zn pairs at 10.66 Å)", "energy_meV_per_magnetic_atom": -1.3}, {"order": "parallel spins", "energy_meV_per_magnetic_atom": 0}, {"order": "no moments", "energy_meV_per_magnetic_atom": 34}]}, "ground_state": {"method": "r²SCAN", "program": "dft", "energy_above_hull_meV_per_atom": 18}, "notes_on_the_results": {"notes": ["By their coarse meshes of k-points, the list's energies can be several meV off.", "The magnetic order is undecided, since the lowest states are too close to rank with confidence. The values are for one of them. Spins are parallel out to 9.87 Å, and opposed in all of the Zn–Zn pairs at 10.64 Å and in all at 11.14 Å. The spins form alternating (100) layers, 9.7 Å apart.", "This is the lowest state found from seven collinear starts. The list's distances and energies, per Zn, are from rougher runs with fewer k-points, on the structure relaxed from parallel spins. With the two compared states relaxed and with the full k-points, this state lies 1.7 meV per Zn below parallel spins."]}}